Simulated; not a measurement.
{"property": "binding energies and charge levels of a defect pair", "host": "α-quartz SiO₂", "formula": "SiO2", "space_group": "P3_221", "defect": "N on a site of O next to Zr on a site of Si", "symbol": "N_O–Zr_Si", "method": "The defects' values and the gaps are calculated by DFT, and not measured. The main ones are the hybrid HSE06's, with PBE0's and r²SCAN's beside them where those were obtained. The program is the DFT code, a plane-wave PAW code, at 420 eV, with one mean-value k-point in each supercell. In every functional the cell is held at r²SCAN's lattice, and the host's sites and the distances between them are r²SCAN's. At each charge r²SCAN relaxed many starts in the small cell (sites, bonds made or broken, spins and random moves), and the best of those in the main cell. HSE06 then relaxed the best few at the charges that might be stable, with further starts where a carrier might settle on one atom. PBE0, whose gap is wider, relaxed HSE06's lowest states again. Charged cells have Kumagai and Oba's correction (Phys. Rev. B 89, 195205), by our own code, with the static permittivity. Band edges are the perfect crystal's in the same functional, a hybrid's from a coarse mesh plus r²SCAN's change to a fine one, and they aren't shifted to the measured gap. As a check of the size, r²SCAN's lowest structures were relaxed again in the large cell. There is no spin–orbit coupling, dispersion term or vibrational energy. Each run's spin is collinear and fixed. Open shells with no net spin were tried only on dangling bonds in a covalent crystal, or where some moments had turned over by themselves. Holes on separate anions were mostly tried only with parallel spins, so their net spin is undecided.", "known_error": "Against 60 measured levels of pairs, most of them in Si and none a deep one in an oxide, this method's HSE06 missed by 0.09 eV on average and by at most 0.42, so close levels or spins may be in the wrong order, and 14 of the 60 came out metastable or at or beyond a band's edge. Against 18 measured binding energies HSE06 missed by 0.21 eV on average and by at most 0.74, nearly always binding too strongly. Other functionals' values weren't checked against measurements. Levels in wide-gap oxides and nitrides are probably less sure, since they move with the share of exact exchange. The large cell moved about 95% of r²SCAN's levels and bindings by 0.09 eV or less, though it tends to move a layered host's further. Searching 61 defects again, with three times the random moves, found a lower state in HSE06 for 5 of them, by 0.2 to 0.5 eV, and at 7 of 183 stable charges.", "definitions": "The two parts are nearest neighbours of their kinds of site, and an interstitial lies beside its partner or on an atom beside it. A binding energy is the separate parts' energy less the pair's, so it's positive where they attract. At a fixed charge the parts share it in the cheapest way that their counted states allow, which may leave a hole (h⁺) or an electron (e⁻) to the crystal. At a given Fermi level each has its own stable charge, and electrons come and go at that level. A neutral defect is the lowest of its neutral state and its charged ones with their carriers given to the crystal, at the band's edge or self-trapped. Each charge has the lowest sites, shape and spin that were found for it, so a level may join states on unlike sites. Levels are thermodynamic. Stable charges, structures and unlabelled values are HSE06's. A level at or just beyond an edge is of a localised state, and may lie inside the real gap, above all where HSE06's is too narrow. Another functional's values are for the same charges, from its own valence band, and may lie outside its own gap. They're left out where no such state was obtained in it, or its lowest isn't counted. A state isn't counted if a carrier has over 30% of its weight spread on the far half of the atoms, so shallow, hydrogen-like levels are missing, and such a donor or acceptor shows as charged across the gap. Nor is one in which the host breaks down at an extreme charge, by joining its anions with more holes than the parts bring or by further atoms leaving their sites, though most that have a milder charge's shape do count, as do most pairs with v_O at +2. Such states weren't searched in full. A state's energy is its cell's less the perfect cell's, with its electrons exchanged at the valence band's top and no reservoir for its atoms. Its nearest atoms are in Å from its middle. An atom's moment is the spin in its share of the cell, which can be a neighbour's dangling bond's. A small v is a vacancy.", "notes_with_values_in_HSE06_unless_they_name_another_method": ["Some of these results are doubtful; see the notes after them."], "band_gap_eV": {"HSE06": 7.78, "PBE0": 8.55, "r2SCAN": 6.6}, "binding_energies": {"at_fixed_charge": [{"reaction": "N_O(+1) + Zr_Si(0) + h⁺ → N_O–Zr_Si(+2)", "binding_eV": {"HSE06": 1.66}}, {"reaction": "N_O(+1) + Zr_Si(0) → N_O–Zr_Si(+1)", "binding_eV": {"HSE06": 0.12, "PBE0": 0.12, "r2SCAN": -0.07, "r2SCAN_in_the_large_cell": -0.08}}, {"reaction": "N_O(0) + Zr_Si(0) → N_O–Zr_Si(0)", "binding_eV": {"HSE06": -0.34, "PBE0": -0.34, "r2SCAN": -0.33, "r2SCAN_in_the_large_cell": -0.32}}, {"reaction": "N_O(-1) + Zr_Si(0) → N_O–Zr_Si(-1)", "binding_eV": {"HSE06": -0.16, "PBE0": -0.16, "r2SCAN": -0.15, "r2SCAN_in_the_large_cell": -0.14}}], "by_fermi_level_in_HSE06": [{"fermi_level": "the valence band's top", "reaction": "N_O(+1) + Zr_Si(0) → N_O–Zr_Si(+2) + e⁻", "doubt": "Undecided, since in HSE06 it would move by +1.4 eV with the rearranged states that aren't counted.", "binding_eV": {"HSE06": 1.66}}, {"fermi_level": "mid-gap", "reaction": "N_O(-1) + Zr_Si(0) → N_O–Zr_Si(-1)", "binding_eV": {"HSE06": -0.16}}, {"fermi_level": "the conduction band's bottom", "reaction": "N_O(-1) + Zr_Si(-1) → N_O–Zr_Si(-1) + e⁻", "binding_eV": {"HSE06": -0.44}}], "between_neutral_defects_in_HSE06": {"binding_eV": {"HSE06": -0.34}, "with_their_carriers_in_the_crystal": []}, "further_apart_in_r2SCAN": {"charge": -1, "about": "Some pairings beyond nearest neighbours, on the nearest pair's kinds of site, each relaxed once at its spin, with no search. A negative energy means that it's bound more strongly.", "pairings": [{"sites_apart_Å": 3.53, "energy_above_the_nearest_pair_eV": {"r2SCAN": -0.61}}, {"sites_apart_Å": 3.53, "energy_above_the_nearest_pair_eV": {"r2SCAN": -0.44}}, {"sites_apart_Å": 3.62, "energy_above_the_nearest_pair_eV": {"r2SCAN": -0.88}}]}}, "stable_charges_in_HSE06": [2, 1, 0, -1], "charge_transition_levels": [{"transition": "(+2/+1)", "above_valence_band_eV": {"HSE06": 1.55, "PBE0": 1.94, "r2SCAN": 0.71, "r2SCAN_in_the_large_cell": 0.7}, "below_conduction_band_in_HSE06_eV": 6.24}, {"transition": "(+1/0)", "above_valence_band_eV": {"HSE06": 1.77, "PBE0": 2.16, "r2SCAN": 0.78, "r2SCAN_in_the_large_cell": 0.76}, "below_conduction_band_in_HSE06_eV": 6.02}, {"transition": "(0/-1)", "above_valence_band_eV": {"HSE06": 3.57, "PBE0": 3.97, "r2SCAN": 2.72, "r2SCAN_in_the_large_cell": 2.73}, "below_conduction_band_in_HSE06_eV": 4.21}], "parts_alone": {"N_O": {"stable_charges_in_HSE06": [1, 0, -1], "charge_transition_levels": [{"transition": "(+1/0)", "above_valence_band_eV": {"HSE06": 1.32, "PBE0": 1.71, "r2SCAN": 0.52, "r2SCAN_in_the_large_cell": 0.52}, "below_conduction_band_in_HSE06_eV": 6.47}, {"transition": "(0/-1)", "above_valence_band_eV": {"HSE06": 3.74, "PBE0": 4.14, "r2SCAN": 2.9, "r2SCAN_in_the_large_cell": 2.91}, "below_conduction_band_in_HSE06_eV": 4.04}]}, "Zr_Si": {"stable_charges_in_HSE06": [0, -1], "charge_transition_levels": [{"transition": "(0/-1)", "above_valence_band_eV": {"HSE06": 7.5, "PBE0": 7.9, "r2SCAN": 6.55, "r2SCAN_in_the_large_cell": 6.57}, "below_conduction_band_in_HSE06_eV": 0.28}]}}, "states": [{"method": "HSE06", "charge": 3, "stable_for_fermi_levels_eV": null, "net_spin_μB": 0, "structure": "One O lies between the sites, with 1 N at 1.20 Å, 1 Zr at 2.26 Å, 5 O at 2.62 to 3.04 Å and 1 Si at 2.66 Å. One N lies 0.30 Å from a 2-fold site of O, with 1 O at 1.20 Å, 1 Si at 1.87 Å and 1 Zr at 2.24 Å. One Zr lies between the sites, with 6 O at 1.90 to 2.46 Å and 1 N at 2.24 Å. A 2-fold site of O is empty, 1.69 Å from the O, 2.78 Å from the N and 3.16 Å from the Zr. A 4-fold site of Si is empty, 1.27 Å from the O, 1.88 Å from the N and 1.61 Å from the Zr. The two empty sites are 1.62 Å apart.", "energy_eV": {"HSE06": -3366.802}, "of_which_Kumagai_Oba_correction_eV": 3.371}, {"method": "HSE06", "charge": 2, "stable_for_fermi_levels_eV": [0.0, 1.55], "net_spin_μB": 1, "structure": "One N lies 0.69 Å from a 2-fold site of O, with 1 O at 1.31 Å, 1 Si at 1.80 Å and 1 Zr at 2.17 Å. One Zr lies between the sites, with 6 O at 1.87 to 2.89 Å and 1 N at 2.17 Å. A 4-fold site of Si is empty, 1.50 Å from the N and 1.67 Å from the Zr. Those two atoms are 2.17 Å apart. Its largest moments, in μB, are 0.61 on N and 0.29 on O.", "energy_eV": {"HSE06": -3366.923}, "of_which_Kumagai_Oba_correction_eV": 1.648, "nearest_atoms": ["N -1.02 0.41 0.13", "Zr 1.04 0.26 -0.52", "O -1.27 -0.51 1.03", "Si -1.82 1.30 -1.21", "O 0.52 -1.45 -1.20", "O 1.74 -0.33 1.12", "O 2.68 0.08 -2.03", "O -0.38 1.79 -1.94"], "next_state_found": {"method": "HSE06", "higher_by_eV": {"HSE06": 0.22}, "net_spin_μB": 1, "structure": "One N lies between the sites, with 1 O at 1.39 Å, 1 Si at 1.89 Å and 1 Zr at 2.30 Å. One Zr lies between the sites, with 6 O at 1.86 to 2.82 Å and 1 N at 2.30 Å. A 4-fold site of Si is empty, 1.18 Å from the N and 1.36 Å from the Zr. A 2-fold site of O is empty, 1.05 Å from the N and 2.95 Å from the Zr. The two empty sites are 1.62 Å apart. Those two atoms are 2.30 Å apart. Its largest moments, in μB, are 0.82 on N and 0.13 on O."}}, {"method": "HSE06", "charge": 1, "stable_for_fermi_levels_eV": [1.55, 1.77], "net_spin_μB": 0, "structure": "One N lies 0.66 Å from a 2-fold site of O, with 1 O at 1.44 Å, 1 Si at 1.71 Å and 1 Zr at 2.04 Å. One Zr lies between the sites, with 6 O at 1.90 to 2.68 Å and 1 N at 2.04 Å. A 4-fold site of Si is empty, 1.64 Å from the N and 1.49 Å from the Zr. Those two atoms are 2.04 Å apart.", "energy_eV": {"HSE06": -3365.375}, "of_which_Kumagai_Oba_correction_eV": 0.502, "nearest_atoms": ["N -0.98 0.54 0.12", "Zr 0.93 0.16 -0.47", "O -1.27 -0.70 0.78", "Si -1.72 1.26 -1.26", "O 0.50 -1.54 -1.25", "O 1.77 -0.42 1.13", "O -0.30 1.75 -2.06"], "next_state_found": {"method": "HSE06", "higher_by_eV": {"HSE06": 0.22}, "net_spin_μB": 2, "structure": "One N lies 0.43 Å from a 2-fold site of O, with 1 Si at 1.77 Å and 1 Zr at 2.15 Å. One Zr lies on a 4-fold site of Si, with 3 O at 1.89 to 1.90 Å and 1 N at 2.15 Å. Those two atoms are 2.15 Å apart. Its largest moments, in μB, are 1.77 on N."}}, {"method": "HSE06", "charge": 0, "stable_for_fermi_levels_eV": [1.77, 3.57], "net_spin_μB": 1, "structure": "One N lies 0.50 Å from a 2-fold site of O, with 1 Si at 1.69 Å and 1 Zr at 2.02 Å. One Zr lies on a 4-fold site of Si, with 3 O at 1.93 Å and 1 N at 2.02 Å. Those two atoms are 2.02 Å apart. Its largest moments, in μB, are 0.88 on N.", "energy_eV": {"HSE06": -3363.608}, "of_which_Kumagai_Oba_correction_eV": 0, "nearest_atoms": ["N -0.30 0.89 -0.38", "Zr 0.30 -0.89 0.38", "Si -1.45 1.21 -1.58", "O 2.08 -0.60 1.06", "O -0.88 -1.50 1.77", "O 0.28 -2.19 -1.04"]}, {"method": "HSE06", "charge": -1, "stable_for_fermi_levels_eV": [3.57, 7.78], "net_spin_μB": 0, "structure": "One N lies 0.45 Å from a 2-fold site of O, with 1 Si at 1.63 Å and 1 Zr at 1.88 Å. One Zr lies on a 4-fold site of Si, with 1 N at 1.88 Å and 3 O at 1.98 Å. Those two atoms are 1.88 Å apart.", "energy_eV": {"HSE06": -3360.036}, "of_which_Kumagai_Oba_correction_eV": 0.23, "nearest_atoms": ["N -0.33 0.82 -0.31", "Zr 0.33 -0.82 0.31", "Si -1.35 1.16 -1.53", "O 2.15 -0.51 1.03", "O 0.28 -2.17 -1.14", "O -0.82 -1.56 1.74"], "next_state_found": {"method": "HSE06", "higher_by_eV": {"HSE06": 0.09}, "net_spin_μB": 0, "structure": "One N lies 0.32 Å from a 2-fold site of O, with 1 Si at 1.62 Å and 1 Zr at 1.88 Å. One Zr lies on a 4-fold site of Si, with 1 N at 1.88 Å and 3 O at 1.97 to 1.98 Å. Those two atoms are 1.88 Å apart."}}, {"method": "HSE06", "charge": -2, "stable_for_fermi_levels_eV": null, "net_spin_μB": 1, "structure": "One N lies between the sites, with 2 Si at 1.70 to 1.89 Å and 1 Zr at 2.08 Å. One Zr lies on a 4-fold site of Si, with 3 O at 2.00 to 2.03 Å and 1 N at 2.08 Å. Those two atoms are 2.08 Å apart. Its largest moments, in μB, are 0.47 on Zr and 0.18 on Si.", "energy_eV": {"HSE06": -3351.182}, "of_which_Kumagai_Oba_correction_eV": 1.098}], "search": {"charges_tried": [-3, -2, -1, 0, 1, 2, 3, 4, 5], "r2SCAN_relaxations_in_the_small_cell": 437, "r2SCAN_relaxations_in_the_main_cell": 58, "HSE06_relaxations": 29}, "host_crystal": {"lattice": "relaxed in r²SCAN", "primitive_cell_Å": ["4.9208 0.0000 0.0000", "-2.4604 4.2615 0.0000", "0.0000 0.0000 5.4165"], "atoms_Å": ["Si 2.3079 0.0000 3.6110", "Si -1.1539 1.9987 1.8055", "Si 1.3064 2.2628 0.0000", "O -1.0889 3.1153 2.9720", "O 0.3069 1.7608 1.1665", "O 0.7820 3.6469 4.7775", "O 3.2424 0.6146 2.4444", "O 1.3715 1.1462 4.2499", "O 2.7673 2.5007 0.6389"], "static_permittivity_in_r2SCAN_xx_yy_zz": [4.4, 4.4, 4.6], "supercells": {"small": {"atoms": 72, "nearest_image_Å": 10.1}, "main": {"atoms": 144, "nearest_image_Å": 13, "matrix": [[-2, 1, 0], [-2, -3, 0], [2, 1, 2]], "k_point": [0.23, -0.23, -0.25]}, "large": {"atoms": 288, "nearest_image_Å": 16.9}}}, "notes_on_the_results": {"notes_with_values_in_HSE06_unless_they_name_another_method": ["N_O–Zr_Si(+3) has a state in which atoms of the host have joined or left their sites, which isn't counted, whether the host or a guest holds the further holes. It would lie under the less positive charges for a Fermi level below 0.43 eV.", "N_O–Zr_Si(+4) has a state in which atoms of the host have joined or left their sites, which isn't counted, whether the host or a guest holds the further holes. It would lie under the less positive charges for a Fermi level below 0.68 eV.", "Zr_Si(-2) has a state in which atoms of the host have left their sites to take the further electrons, which isn't counted. It would lie under the more positive charges for a Fermi level above 7.19 eV."]}, "run_times": ["search of many r²SCAN relaxations, four at a time, in the small cell, 11 runs (72 atoms): 501 to 1,493 s each on 16 vCPUs (AMD EPYC, Intel Xeon).", "r²SCAN relaxation, in the main cell, 62 runs: 29 to 609 s each on 8 vCPUs (AMD EPYC, Intel Xeon).", "HSE06 band edges, in the primitive cell (9 atoms): 14 s on 32 vCPUs (AMD EPYC).", "r²SCAN band edges, in the primitive cell, 2 runs (9 atoms): 5 to 16 s each on 32 vCPUs (AMD EPYC).", "HSE06 relaxation, in the main cell, 30 runs: 5 to 23 s each on one H100.", "r²SCAN relaxation, in the large cell: 27 s on 32 vCPUs (AMD EPYC).", "r²SCAN relaxation, in the large cell, 5 runs: 6 to 9 s each on one H100.", "PBE0 relaxation, in the main cell, 6 runs: 5 to 9 s each on one H100.", "PBE0 band edges, in the primitive cell (9 atoms): 12 s on 32 vCPUs (AMD EPYC)."]}